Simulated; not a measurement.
{"formula": "Sc3Au2Al3", "space_group": "P-62m", "property": "Bader charges", "method": {"name": "r²SCAN, with Bader's analysis of the density", "program": "our DFT code", "known_error": "In our tests on over 100 crystals, our DFT code's and VASP's mean charges of an element differed by 0.01 e in the median, and by about 0.3 e at most, in perchlorates, where our DFT code's match a calculation with all the electrons."}, "notes": ["A Bader charge is not an oxidation state: in a salt it's usually smaller, and in an alloy it also counts how the atoms share the space.", "Our own script averages the atoms' charges, and gives any maximum of the density on a bond between two like atoms of a non-metal or metalloid to those atoms.", "Electrons between the atoms, as in an electride, count as an atom's unless the density has a maximum there.", "The values leave out spin–orbit coupling."], "structure": {"cell": {"a": 7.174, "c": 3.459}, "sites": [["Sc", "3f", 0.4048, 0, 0], ["Au", "2d", "1/3", "2/3", 0.5], ["Al", "3g", 0.7708, 0, 0.5]], "relaxed_in": "r²SCAN", "starting_structure": "a calculated one from the Alexandria database"}, "values": {"mean_charges_e": {"Sc": 1.57, "Au": -2.17, "Al": -0.12}, "mean_basin_volumes_Å3": {"Sc": 11.3, "Au": 28.8, "Al": 20.9}}, "ground_state": {"method": "r²SCAN", "program": "our DFT code", "energy_above_hull_meV_per_atom": 93, "magnetic_order": "none"}, "run_times": {"this_property": ["Our DFT code, r²SCAN single point with Bader charges (8 atoms, 686 k-points): 50 s on 4 vCPUs (Intel Xeon)."]}}